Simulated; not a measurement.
{"formula": "K2PaTaO6", "space_group": "P4mm", "property": "orbital make-up of the electronic states", "method": {"name": "r²SCAN, with Löwdin's projections of the states", "program": "our DFT code", "known_error": "In our tests on 61 crystals, our DFT code and VASP agreed within 0.05 eV on a centre and 1 point on a share nine times in ten, but another choice of orbitals often changes a share by 10 to 60% of itself, and typically moves a centre by 0.1 eV, or by 0.3 for an early metal's d and 0.7 for a metal's p."}, "notes": ["Our DFT code projects the states on free atoms' orbitals, made orthogonal by Löwdin's method, and our own script averages over energy, so counts and shares are approximate.", "A shell's centre is the mean energy of the middle 80% of its filled states, over all its element's atoms, and its marks are the means around their 10% and 90% points. Its count includes its share of the bonds, so a formally empty shell has one too.", "What a shell has below the lowest energy that is counted, as in the 2s bands of N, O and F, is left out, so its count can be short.", "Energies are from the valence-band top, and states are counted down to −12 eV, or −17 for K 3p. A shell may have gaps between its marks, so its centre is a mean and needn't be a level. Weight in a distant band can pull a mark far out, and the centre too.", "In reality the 5f states of Pa are much changed by spin–orbit coupling and by correlation, which are left out, so their figures are only a rough guide.", "The shares of the highest filled and the lowest empty state are means over any states that are degenerate with them. Those within 0.3 eV can differ, since a flatter band nearby can outweigh that state.", "The rest of the states lies in shells that aren't named, such as most elements' outer s, or in no orbital, as between the atoms. Most metals' empty p shells aren't projected on, so their neighbours' counts and shares take in part of that weight.", "The d shell of Pa is wide enough to take in part of the neighbours' states, so its weight in the filled states can be too high.", "These states are calculated without spin–orbit coupling, which would split Ta 5d.", "The remaining notes are on the crystal's structure and ground state.", "Few compounds of Pa have been made, so a missing competing phase is likelier than usual.", "Where empty 5f levels set the gap, that in r²SCAN can be far narrower than a hybrid functional's, and we haven't tested it against measurement.", "With spin–orbit coupling a gap in r²SCAN is usually too narrow, so it needn't be nearer the real one than the gap without."], "structure": {"cell": {"a": 5.869, "c": 4.303}, "sites": [["K", "2c", 0.5, 0, 0], ["Pa", "1a", 0, 0, 0.4802], ["Ta", "1b", 0.5, 0.5, 0.5333], ["O", "1a", 0, 0, 0.979], ["O", "1b", 0.5, 0.5, 0.9596], ["O", "4d", 0.2625, 0.2625, 0.4723]], "relaxed_in": "r²SCAN", "starting_structure": "a calculated one from the Alexandria database"}, "values": {"filled_shells": {"K 3p": {"electrons_per_atom": 6.0, "centre_eV": -11.65, "lower_mark_eV": -11.7, "upper_mark_eV": -11.6}, "Pa 6d": {"electrons_per_atom": 1.7, "centre_eV": -2.98, "lower_mark_eV": -5.0, "upper_mark_eV": -1.6}, "Pa 5f": {"electrons_per_atom": 1.5, "centre_eV": -1.81, "lower_mark_eV": -3.1, "upper_mark_eV": -0.7}, "Ta 5d": {"electrons_per_atom": 2.4, "centre_eV": -3.22, "lower_mark_eV": -4.3, "upper_mark_eV": -2.1}, "O 2p": {"electrons_per_atom": 4.8, "centre_eV": -1.96, "lower_mark_eV": -3.8, "upper_mark_eV": -0.5}}, "shares_within_0.3_eV_of_the_valence_band_top_percent": {"O 2p": 95, "Pa 5f": 2, "the rest": 3}, "shares_within_0.3_eV_of_the_conduction_band_bottom_percent": {"Pa 5f": 96, "Ta 5d": 3, "the rest": 1}, "shares_of_the_highest_filled_state_percent": {"O 2p": 99, "the rest": 1}, "shares_of_the_lowest_empty_state_percent": {"Pa 5f": 98, "Ta 5d": 1, "the rest": 1}}, "ground_state": {"method": "r²SCAN", "program": "our DFT code", "energy_above_hull_meV_per_atom": 18, "magnetic_order": "none"}, "notes_on_the_results": {"notes": ["The highest energy at which K 3p holds most of the states is −11.51 eV, and the next band begins 6.80 eV above that."]}, "run_times": {"this_property": ["Our DFT code, r²SCAN single point with density of states (10 atoms, 150 k-points, 1,300-point k-mesh for the density of states): 10 s on 16 vCPUs (AMD EPYC)."]}}